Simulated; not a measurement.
{"formula": "LaAu2", "space_group": "P6/mmm", "property": "Bader charges", "method": {"name": "r²SCAN, with Bader's analysis of the density", "program": "our DFT code", "known_error": "In our tests on over 100 crystals, our DFT code's and VASP's mean charges of an element differed by 0.01 e in the median, and by about 0.3 e at most, in perchlorates, where our DFT code's match a calculation with all the electrons."}, "notes": ["A Bader charge is not an oxidation state: in a salt it's usually smaller, and in an alloy it also counts how the atoms share the space.", "Our own script averages the atoms' charges, and gives any maximum of the density on a bond between two like atoms of a non-metal or metalloid to those atoms.", "Electrons between the atoms, as in an electride, count as an atom's unless the density has a maximum there.", "The values leave out spin–orbit coupling."], "structure": {"cell": {"a": 4.757, "c": 3.721}, "sites": [["La", "1a", 0, 0, 0], ["Au", "2d", "1/3", "2/3", 0.5]], "relaxed_in": "r²SCAN", "starting_structure": "a calculated one from the Alexandria database"}, "values": {"mean_charges_e": {"La": 1.67, "Au": -0.84}, "mean_basin_volumes_Å3": {"La": 21.7, "Au": 25.6}}, "ground_state": {"method": "r²SCAN", "program": "our DFT code", "energy_above_hull_meV_per_atom": 0, "magnetic_order": "none"}, "notes_on_the_results": {"notes": ["The remaining notes are on the crystal's structure and ground state.", "The crystal's relaxation began in space group C2/m with 6 atoms in the primitive cell, and ended within 0.03 Å of the higher symmetry of space group P6/mmm."]}, "run_times": {"this_property": ["Our DFT code, r²SCAN single point with Bader charges (3 atoms, 3,528 k-points): 9 s on 4 vCPUs (AMD EPYC)."]}}